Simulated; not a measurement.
{"formula": "Cu7Zn4Ge", "space_group": "P-1", "property": "orbital make-up of the electronic states", "method": {"name": "r²SCAN, with Löwdin's projections of the states", "program": "our DFT code", "known_error": "In our tests on 61 crystals, our DFT code and VASP agreed within 0.05 eV on a centre and 1 point on a share nine times in ten, but another choice of orbitals often changes a share by 10 to 60% of itself, and typically moves a centre by 0.1 eV, or by 0.3 for an early metal's d and 0.7 for a metal's p."}, "notes": ["Our DFT code projects the states on free atoms' orbitals, made orthogonal by Löwdin's method, and our own script averages over energy, so counts and shares are approximate.", "A shell's centre is the mean energy of the middle 80% of its filled states, over all its element's atoms, and its marks are the means around their 10% and 90% points. Its count includes its share of the bonds, so a formally empty shell has one too.", "In our tests against measurement (in arXiv:1505.05245 and arXiv:2007.11150), r²SCAN put the d states of Zn and Cd 1.6 to 3.2 eV too high.", "Energies are from the Fermi level, and states are counted down to −12 eV, or −17 for Zn 3d, Ge 4s and Ge 4p. A shell may have gaps between its marks, so its centre is a mean and needn't be a level. Weight in a distant band can pull a mark far out, and the centre too.", "Densities of states are of both spins, and are converged to about 5%, except beside narrow peaks and in dips. Those at the Fermi level are averaged over about 0.1 eV, so beside a steep edge they take in its tail."], "caution": "Some of these results are doubtful; see the notes after them.", "structure": {"cell": {"a": 4.558, "b": 5.137, "c": 6.876, "alpha": 76.29, "beta": 72.76, "gamma": 88.92}, "sites": [["Cu", "1a", 0, 0, 0], ["Cu", "2i", 0.1647, 0.4173, 0.3349], ["Cu", "2i", 0.3315, 0.8306, 0.6709], ["Cu", "2i", 0.4981, 0.2488, 0.9984], ["Zn", "2i", 0.1729, 0.9216, 0.333], ["Zn", "2i", 0.3364, 0.329, 0.662], ["Ge", "1c", 0, 0.5, 0]], "relaxed_in": "r²SCAN", "starting_structure": "a calculated one from the Alexandria database"}, "values": {"filled_shells": {"Cu 3d": {"electrons_per_atom": 9.8, "centre_eV": -3.45, "lower_mark_eV": -4.7, "upper_mark_eV": -2.4}, "Zn 3d": {"electrons_per_atom": 10.0, "centre_eV": -7.9, "lower_mark_eV": -8.3, "upper_mark_eV": -7.2}, "Ge 4s": {"electrons_per_atom": 1.6, "centre_eV": -9.24, "lower_mark_eV": -11.6, "upper_mark_eV": -1.9}, "Ge 4p": {"electrons_per_atom": 3.6, "centre_eV": -4.46, "lower_mark_eV": -7.9, "upper_mark_eV": -0.9}}, "states_at_the_fermi_level_per_eV_per_atom": 0.24, "mean_states_per_eV_per_atom_in_ranges_from_the_fermi_level": {"−1.5 to 0 eV": 0.29, "−0.3 to 0 eV": 0.25, "0 to 0.3 eV": 0.24, "0 to 1.5 eV": 0.24}, "shares_at_the_fermi_level_percent": {"Cu 3d": 18, "Ge 4p": 12, "Ge 4s": 3, "Zn 3d": 1, "the rest": 67}, "states_at_the_fermi_level_per_eV_per_atom_of_its_element": {"Cu 3d": 0.072, "Zn 3d": 0.007, "Ge 4s": 0.073, "Ge 4p": 0.35}}, "ground_state": {"method": "r²SCAN", "program": "our DFT code", "energy_above_hull_meV_per_atom": 39, "magnetic_order": "none"}, "notes_on_the_results": {"notes": ["Within 1.5 eV of the Fermi level the density of states, per eV and atom and averaged over about 0.1 eV, is highest (0.40) at the lower end of that range. Within 1.5 eV of the Fermi level it is lowest (0.21) at +0.80 eV.", "The rest of the states lies in shells that aren't named, such as most elements' outer s, or in no orbital, as between the atoms. At the Fermi level it is so large that the named shells are a poor description. Most metals' empty p shells aren't projected on, so their neighbours' counts and shares take in part of that weight."]}, "run_times": {"this_property": ["Our DFT code, r²SCAN single point with density of states (12 atoms, 336 k-points, 2,145-point k-mesh for the density of states): 1.9 min on 16 vCPUs (AMD EPYC)."]}}